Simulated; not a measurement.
{"formula": "Cs2PtCl4", "space_group": "P4/mmm", "property": "infrared spectrum", "method": {"name": "r²SCAN+rVV10, from the harmonic vibrations at Γ and the Born charges, with the response to a field in r²SCAN", "program": "dft", "known_error": "In our tests of r²SCAN on 200 measured infrared and Raman lines of 41 crystals, half of the frequencies were within 1.6% and nine in ten within 7%, soft ones worst, but no intensity was compared with a measurement."}, "notes": ["Only a few kinds of bond are examined in naming a mode's motion, so it may also stretch others.", "The lines are at their harmonic, transverse frequencies. Stability away from Γ wasn't calculated. Intensities are areas, averaged over directions and for a mole of the formula as it's written. A relative one has the largest as 100, and is null where symmetry forbids the line. Brackets give the direction of the field that is absorbed. Only the main shares of the kinetic energy are given.", "The values leave out spin–orbit coupling.", "The remaining notes are on the crystal's structure and ground state.", "In our tests on compounds of Rh, Ir, Pd, Pt or Au with oxygen or a halogen, the gap in r²SCAN+rVV10 was typically 30 to 50% narrower than HSE06's, which may itself be too wide.", "With spin–orbit coupling a gap in r²SCAN+rVV10 is usually too narrow, so it needn't be nearer the real one than the gap without."], "values": {"infrared_active_lines": 6, "strongest_line_cm-1": 306, "its_intensity_km_per_mol": 160, "total_intensity_km_per_mol": 328, "highest_polar_longitudinal_frequency_cm-1": 316, "lines": [{"frequency_cm-1": 57, "symmetry": "Eu (⊥ c)", "relative_intensity": 13, "raman_active": false, "kinetic_energy": "Cs 71%, Pt 21%"}, {"frequency_cm-1": 65, "symmetry": "Eu (⊥ c)", "relative_intensity": 29, "raman_active": false, "kinetic_energy": "Cs 82%"}, {"frequency_cm-1": 66, "symmetry": "B2u", "relative_intensity": null, "raman_active": false, "kinetic_energy": "Cs 100%"}, {"frequency_cm-1": 75, "symmetry": "A2u (∥ c)", "relative_intensity": 20, "raman_active": false, "kinetic_energy": "Cs 49%, Pt 48%"}, {"frequency_cm-1": 100, "symmetry": "Eg", "relative_intensity": null, "raman_active": true, "kinetic_energy": "Cl 100%", "motion": "turns PtCl₄ groups"}, {"frequency_cm-1": 108, "symmetry": "A2g", "relative_intensity": null, "raman_active": false, "kinetic_energy": "Cl 100%", "motion": "turns PtCl₄ groups"}, {"frequency_cm-1": 132, "symmetry": "B1u", "relative_intensity": null, "raman_active": false, "kinetic_energy": "Cl 100%", "motion": "bends PtCl₄ groups"}, {"frequency_cm-1": 161, "symmetry": "A2u (∥ c)", "relative_intensity": 28, "raman_active": false, "kinetic_energy": "Cl 74%, Pt 19%", "motion": "bends PtCl₄ groups"}, {"frequency_cm-1": 186, "symmetry": "Eu (⊥ c)", "relative_intensity": 14, "raman_active": false, "kinetic_energy": "Cl 91%", "motion": "bends PtCl₄ groups"}, {"frequency_cm-1": 191, "symmetry": "B1g", "relative_intensity": null, "raman_active": true, "kinetic_energy": "Cl 100%", "motion": "bends PtCl₄ groups"}, {"frequency_cm-1": 301, "symmetry": "B2g", "relative_intensity": null, "raman_active": true, "kinetic_energy": "Cl 100%", "motion": "stretches Pt–Cl antisymmetrically"}, {"frequency_cm-1": 306, "symmetry": "Eu (⊥ c)", "relative_intensity": 100, "raman_active": false, "kinetic_energy": "Cl 71%, Pt 29%", "motion": "stretches Pt–Cl antisymmetrically"}, {"frequency_cm-1": 324, "symmetry": "A1g", "relative_intensity": null, "raman_active": true, "kinetic_energy": "Cl 100%", "motion": "stretches Pt–Cl symmetrically"}]}, "structure": {"cell": {"a": 7.274, "c": 4.703}, "sites": [["Cs", "2e", 0, 0.5, 0.5], ["Pt", "1a", 0, 0, 0], ["Cl", "4j", 0.2251, 0.2251, 0]], "relaxed_in": "r²SCAN+rVV10", "starting_structure": "a calculated one from the Materials Project"}, "ground_state": {"method": "r²SCAN+rVV10", "program": "dft", "energy_above_hull_meV_per_atom": 45, "magnetic_order": "none"}, "notes_on_the_results": {"notes": ["By symmetry, the optical modes are A1g + B1g + B2g + Eg, seen in Raman spectra alone; 2A2u + 4Eu, seen in infrared spectra alone; and A2g + B1u + B2u, seen in neither.", "The Born charges, as means over directions and each element's atoms, are 1.29 for Cs, 0.60 for Pt and −0.79 for Cl. A line's dipole needn't follow from the mean Born charges, since their principal values run from 0.75 to 1.63 for Cs, from −0.44 to 1.12 for Pt and from −1.19 to −0.56 for Cl.", "The remaining notes are on the crystal's structure and ground state.", "The crystal's relaxation began in space group Cmcm with 14 atoms in the primitive cell, and ended within 0.03 Å of the higher symmetry of space group P4/mmm."]}, "run_times": {"this_property": ["r²SCAN+rVV10 finite-difference Γ-point phonons with their ground state (7 atoms, 72 k-points): 13 s on 16 vCPUs (AMD EPYC).", "r²SCAN DFPT permittivity and Born charges with their ground state (7 atoms, 72 k-points, further k-points of its own for the field's response): 21 s on 4 vCPUs (AMD EPYC).", "Together these used 4.9 vCPU-minutes."]}}